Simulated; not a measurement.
{"formula": "HgSbAs", "space_group": "R3m", "property": "surface energy and work function", "of": {"face": "(0 0 0 1)", "terminations": ["Sb, with As at 1.49 Å beneath it as cut", "Hg, with As at 2.44 Å beneath it as cut"]}, "method": {"name": "r²SCAN+rVV10 on a slab", "program": "dft", "known_error": "In our r²SCAN tests, work functions were 0.2 eV too low on average and up to 0.7 (37 faces of 16 crystals), and five elements' mean surface energies within 21% of measurement; compounds' are untested."}, "notes": ["The surface stress is rough: in our test on one face of a metal, it went from 0.8 to 1.9 N/m with the mesh and the thickness.", "The cut breaks 23.2 Hg–Sb (3.53 Å) bonds per nm², for the two new faces together.", "The slab's two sides differ, so its energy and stress are their means, and any pair of numbers is in the order of the terminations.", "The slab is bare and stoichiometric. A learned potential (PET-OMat) chose its cut and starting positions, from which r²SCAN+rVV10 relaxed it, with its middle held. A reconstruction may have been missed, and no other thickness was tried.", "The values leave out spin–orbit coupling."], "caution": "Some of these results are doubtful; see the notes after them.", "values": {"mean_surface_energy_J_per_m2": 0.23, "work_function_eV": null, "mean_tensile_surface_stress_averaged_over_directions_N_per_m": 0.6, "outer_atoms_move_out_from_slab_middle_A": [{"Sb": 0.17}, {"Hg": 0.19}]}, "structure": {"cell": {"a": 3.864, "c": 19.985}, "sites": [["Hg", "3a", 0, 0, 0], ["Sb", "3a", 0, 0, 0.4699], ["As", "3a", 0, 0, 0.2113]], "relaxed_in": "r²SCAN+rVV10", "starting_structure": "a calculated one from the Alexandria database", "slab": {"atoms": 6, "thickness_A": 13.3, "surface_cell": {"a": 3.86, "b": 3.86, "gamma": 120.0}}}, "ground_state": {"method": "r²SCAN+rVV10", "program": "dft", "energy_above_hull_meV_per_atom": 75, "magnetic_order": "none"}, "notes_on_the_results": {"notes": ["The crystal has next to no gap, but the slab has one of 0.42 eV, and its Fermi level is taken at the middle of that. So its levels are unreliable, and aren't given as values.", "The atoms of so soft a crystal can stay where the learned potential left them, with forces under the limit, so the outer atoms' moves are unsure.", "Another cut of this face gives 0.23 J/m², as the mean of its two sides.", "The remaining notes are on the crystal's structure and ground state.", "The crystal's strongest bonds, judged by their lengths, formed layers before its relaxation, and now form a three-dimensional network."]}, "run_times": {"this_property": ["The learned potential PET-OMat, first guess at the structure, which DFT may not use (3 atoms): 19 s on 4 vCPUs (AMD EPYC).", "The learned potential PET-OMat, screening and relaxations of candidate slabs, 3 runs (at most 112 atoms): from 52 s (1 face) to 2.3 min (12 faces) on 16 vCPUs (AMD EPYC), summing to 4.3 min.", "r²SCAN+rVV10 relaxation in a fixed cell, 2 runs (6 atoms, 100 k-points, cell with vacuum): 22 s (6 steps) and 22 s (5 steps) on 4 vCPUs (AMD EPYC).", "r²SCAN+rVV10 relaxation in a fixed cell, 4 runs (cell with vacuum): from 3.7 min (21 atoms, 40 k-points, 14 steps) to 4.3 min (21 atoms, 40 k-points, 16 steps) on 16 vCPUs (AMD EPYC), summing to 16 min.", "r²SCAN+rVV10 single point, 4 runs: from 14 s (6 atoms, 196 k-points, cell with vacuum) to 85 s (3 atoms, 2,520 k-points) on 4 vCPUs (AMD EPYC), summing to 2.5 min.", "r²SCAN+rVV10 single point, 5 runs: from 26 s (3 atoms, 2,660 k-points) to 95 s (21 atoms, 84 k-points, cell with vacuum) on 16 vCPUs (AMD EPYC), summing to 6.6 min.", "r²SCAN+rVV10 single point with band energies, 2 runs (6 atoms, 196 k-points, bands at 16 k-points, cell with vacuum): 21 s each on 4 vCPUs (AMD EPYC).", "Together these used 7.4 vCPU-hours.", "These runs were for 6 cuts of its faces together."]}}